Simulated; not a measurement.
{"formula": "PrRhIn5", "space_group": "P4/mmm", "property": "optical response and colour of a metal", "method": {"name": "r²SCAN", "program": "our DFT code", "known_error": "In our tests on 21 metals, its reflectance near 633 nm missed the measured one by 4 percentage points in the median, but by 19 to 28 in copper, TiN and AuAl₂, and in an earlier test by 38 in VN."}, "notes": ["The spectrum is that of independent particles, without local fields or spin–orbit coupling. The free electrons' damping isn't calculated, but taken as 0.1 eV. The transitions between bands are smeared by 0.1 eV, and their lifetimes, which would smooth peaks and dips, are left out.", "A reflectance is a flat surface's at normal incidence, and the colour is that of its mirror reflection in daylight. They and ε are means over polarisations. The film is free-standing and has that mean ε, and the sunlight is AM1.5G. The sphere is far smaller than the wavelength, and a value for a range is a mean over photon energy.", "The 4f electrons of Pr are held in the core, so every transition from or to them is missing.", "The lowest plasmon is taken as the first energy at which ε₁ rises through zero with an ε₂ under 2, or under 5 if that zero is sharp. The strongest peak of energy loss can lie far higher. Over 8 eV ε₁ often grazes zero, so the plasmon can be many eV wide, and another zero could have counted. Its energy hasn't been tested against measurement.", "The remaining notes are on the crystal's structure and ground state.", "Pr is calculated as trivalent, with its 4f electrons held in the core, so their moment and levels are left out. Its PAW file is pslibrary's, regenerated with an added f projector that was set by agreement with VASP."], "structure": {"cell": {"a": 4.671, "c": 7.599}, "sites": [["Pr", "1a", 0, 0, 0], ["Rh", "1b", 0, 0, 0.5], ["In", "1c", 0.5, 0.5, 0], ["In", "4i", 0, 0.5, 0.3068]], "relaxed_in": "r²SCAN", "starting_structure": "a calculated one from the Materials Project"}, "values": {"unscreened_plasma_energy_of_free_electrons_eV": 4.87, "least_unscreened_plasma_energy_over_polarisations_eV": 4.13, "polarisation_of_plasmon_and_onset": "across c", "lowest_plasmon_eV": 12.25, "interband_onset_eV": null, "reflectance_percent": {"450 nm": 58, "550 nm": 61, "633 nm": 58, "650 nm": 58}, "permittivity_at_633_nm": {"ε1": 0.64, "ε2": 26}, "interband_ε2": {"0.5 eV": 33, "0.75 eV": 31, "1 eV": 28, "1.25 eV": 24, "1.5 eV": 26, "2 eV": 26, "3 eV": 13, "5 eV": 6.6}, "colour_CIELAB": {"L*": 82, "a*": -3, "b*": 2, "C*": 4}, "sunlight_absorbed_by_an_opaque_piece_percent": 40, "daylight_through_a_10_nm_film_percent": 17, "width_of_hyperbolic_range_eV": 0.0, "absorption_of_a_small_sphere_in_water_um2_per_um3": {"400 to 700 nm": 14, "700 to 1350 nm": 5.0}, "mean_interband_ε2_from_800_to_2500_nm": 28}, "ground_state": {"method": "r²SCAN", "program": "our DFT code", "energy_above_hull_meV_per_atom": 0, "magnetic_order_without_4f_moments": "none"}, "notes_on_the_results": {"notes": ["The free electrons' plasma energy is 4.87 eV (5.2 across c and 4.1 along c). The plasmon is given for light polarised across c, where the crystal conducts best. That polarisation's ε₁ first rises through zero at 1.37 eV, but with an ε₂ of 26 that is too damped to count as a plasmon. The lowest zero that is sharp, or has little loss, is the plasmon at 12.25 eV.", "For light polarised across c, the ε₂ of the transitions between bands is already over 1 at 0.3 eV, the lowest energy that is looked at, so no onset is given. A clear window, in which it stays under 1 just above the plasmon, is looked for only where the plasmon lies under 5 eV.", "At 633 nm, by axis, ε is −3.1 + 22i across c and 8.1 + 35i along c.", "The absorption of a small sphere of it in water has no strong, clear peak between 0.5 and 5 eV, but rises to 80 μm² per μm³ by 5 eV. The sphere's plasmon needs ε₁ near −3.5 and a small ε₂.", "From 1.44 eV to 2.14 eV, ε₁ is negative for one polarisation and positive for another, and that is the widest of several such stretches. But to count as hyperbolic it has to be larger in size than ε₂ in both, and no such range is 0.05 eV wide. Within that stretch it comes nearest at 1.84 eV, where ε is −3.4 + 23i across c and 11 + 32i along c."]}, "run_times": {"this_property": ["Our DFT code, r²SCAN single point with independent-particle optics (7 atoms, 384 k-points, 57 empty bands): 8.2 min on 4 vCPUs (AMD EPYC)."]}}